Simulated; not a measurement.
{"formula": "BaCoTe2O8", "space_group": "C2/m", "property": "phonon spectrum", "method": {"name": "harmonic phonons by finite displacements in r²SCAN+U", "program": "Our DFT code for the forces and phonopy 4.13 for the interpolation, with our own scripts for the force constants and sums", "known_error": "In our tests of r²SCAN, 11 of 136 crystals with a measured structure had an imaginary mode, and in 7 crystals whose lowest mode was at 20i to 73i cm⁻¹, VASP's lay within 9 cm⁻¹ of it."}, "notes": ["The force constants are from frozen waves at 8 distinct wavevectors, on a superlattice that is at least 10 Å across.", "Its magnetic state has less symmetry than its space group, as has any distortion that comes with it, which can split modes, and where it makes two kinds of one named point, the softer is listed.", "The LO–TO splitting is from Born charges and ε∞ found by perturbation theory in our DFT code with PBEsol+U, on the crystal as relaxed in PBEsol+U, with a U of 3.32 eV on Co, so the longitudinal modes and the highest frequency are less sure than the rest.", "The optical frequencies at Γ are without the shift of the longitudinal modes.", "The zone's boundary is listed only where a wave doubles the cell.", "The dispersion's lines are in the reciprocal axes of the conventional cell, and run from Γ up to the wave that doubles the primitive cell. A point with * is interpolated, which is least sure for the lowest branches, and can make a real mode imaginary. At ζ = 0 the longitudinal modes have their shift for that direction. The moments make some equivalent directions unlike. Each line is only one of those, and its indices don't say which.", "A negative frequency is an imaginary one.", "Wavevectors q are in the reciprocal axes of the conventional cell.", "The values leave out spin–orbit coupling.", "The remaining notes are on the crystal's structure and ground state.", "In our tests on oxides, the gap in r²SCAN with a U missed measured ones by 0.5 eV on average, and was about as often too wide as too narrow.", "r²SCAN+U can choose the wrong magnetic order, or give one to a crystal that really has none."], "caution": "Some of these results are doubtful; see the notes after them.", "structure": {"cell": {"a": 8.49, "b": 5.839, "c": 7.936, "beta": 95.4}, "sites": [["Ba", "2a", 0, 0, 0], ["Co", "2c", 0, 0, 0.5], ["Te", "4i", 0.3774, 0, 0.7032], ["O", "4i", 0.236, 0, 0.5169], ["O", "4i", 0.3061, 0, 0.9127], ["O", "8j", -0.0013, 0.2431, 0.2989]], "relaxed_in": "r²SCAN+U (U = 2.3 eV on Co)", "starting_structure": "a calculated one from the Alexandria database"}, "values": {"has_imaginary_modes": true, "most_imaginary_frequency_cm-1": -42, "most_imaginary_at": "q = (0, 0, 1/2)", "highest_frequency_cm-1": 827, "optical_frequencies_at_gamma_cm-1": [26, 56, 71, 92, 106, 118, 122, 128, 160, 177, 192, 197, 200, 253, 254, 267, 279, 285, 294, 327, 328, 340, 352, 408, 416, 715, 752, 761, 762, 771, 775, 795, 819], "highest_longitudinal_frequency_at_gamma_cm-1": 824, "frequencies_at_zone_boundary_cm-1": {"q = (0, 0, 1/2)": [-42, -31, 41, 52, 53, 70, 71, 114, 116, 123, 148, 165, 182, 188, 197, 203, 226, 270, 272, 283, 285, 288, 327, 328, 344, 372, 415, 444, 713, 753, 760, 764, 772, 780, 820, 827], "q = (1, 0, 1/2)": [-35, 55, 66, 71, 86, 87, 102, 111, 120, 123, 134, 150, 152, 192, 193, 201, 203, 204, 245, 274, 302, 308, 312, 340, 362, 382, 402, 428, 731, 759, 766, 768, 784, 796, 802, 811], "q = (1/2, 1/2, 0)": [-9, 42, 65, 71, 83, 84, 88, 108, 118, 164, 171, 173, 174, 188, 198, 208, 213, 251, 257, 285, 293, 299, 318, 347, 363, 365, 373, 428, 728, 754, 770, 774, 777, 796, 800, 820], "q = (1, 0, 0)": [17, 41, 69, 69, 81, 84, 103, 108, 111, 121, 144, 152, 154, 194, 202, 203, 208, 214, 222, 285, 296, 305, 316, 358, 360, 360, 415, 420, 733, 758, 767, 768, 788, 790, 801, 815], "q = (1/2, 1/2, 1/2)": [38, 50, 53, 74, 81, 84, 93, 103, 122, 154, 170, 174, 176, 182, 196, 210, 216, 244, 255, 288, 290, 297, 318, 350, 351, 372, 378, 427, 726, 754, 767, 777, 785, 786, 804, 816]}, "dispersion_cm-1": {"(ζ, 0, 0)": {"ζ = 0": [0, 0, 0, 26, 56, 79, 92, 106, 118, 122, 130, 160, 181, 197, 200, 200, 253, 266, 267, 285, 287, 294, 327, 328, 340, 379, 414, 416, 715, 752, 762, 768, 771, 785, 817, 819], "ζ = 1/4*": [-10, 24, 30, 31, 63, 77, 96, 106, 115, 125, 129, 160, 182, 192, 193, 202, 246, 260, 261, 287, 292, 295, 323, 330, 346, 380, 396, 430, 718, 753, 765, 767, 772, 787, 814, 818], "ζ = 1/2*": [7, 40, 44, 57, 71, 79, 96, 107, 111, 127, 133, 158, 177, 187, 187, 202, 232, 244, 249, 288, 296, 299, 319, 337, 353, 376, 391, 436, 723, 755, 766, 768, 777, 791, 808, 817], "ζ = 1": [17, 41, 69, 69, 81, 84, 103, 108, 111, 121, 144, 152, 154, 194, 202, 203, 208, 214, 222, 285, 296, 305, 316, 358, 360, 360, 415, 420, 733, 758, 767, 768, 788, 790, 801, 815]}, "(0, ζ, 0)": {"ζ = 0": [0, 0, 0, 56, 59, 71, 92, 106, 118, 123, 128, 167, 177, 192, 197, 226, 253, 254, 279, 285, 294, 303, 327, 328, 342, 352, 408, 416, 715, 761, 762, 771, 775, 795, 805, 819], "ζ = 1/2*": [-13, 44, 58, 73, 74, 84, 107, 108, 109, 163, 169, 170, 175, 178, 204, 217, 231, 238, 252, 272, 297, 300, 327, 344, 348, 370, 404, 407, 730, 753, 772, 773, 777, 795, 799, 821], "ζ = 2/3*": [-23, 35, 68, 80, 82, 84, 103, 108, 116, 151, 152, 160, 172, 188, 207, 216, 222, 224, 236, 276, 293, 306, 322, 351, 353, 366, 408, 413, 733, 753, 771, 772, 782, 794, 797, 819], "ζ = 1": [17, 41, 69, 69, 81, 84, 103, 108, 111, 121, 144, 152, 154, 194, 202, 203, 208, 214, 222, 285, 296, 305, 316, 358, 360, 360, 415, 420, 733, 758, 767, 768, 788, 790, 801, 815]}, "(0, 0, ζ)": {"ζ = 0": [0, 0, 0, 26, 56, 71, 92, 106, 118, 122, 142, 160, 180, 193, 197, 200, 253, 255, 267, 285, 285, 294, 327, 328, 340, 369, 416, 438, 715, 752, 761, 762, 771, 782, 819, 824], "ζ = 1/4*": [-30, -13, 24, 39, 54, 65, 88, 110, 116, 123, 145, 163, 182, 192, 193, 202, 237, 267, 268, 284, 285, 291, 327, 328, 342, 371, 415, 441, 714, 752, 760, 763, 771, 781, 820, 826], "ζ = 1/2": [-42, -31, 41, 52, 53, 70, 71, 114, 116, 123, 148, 165, 182, 188, 197, 203, 226, 270, 272, 283, 285, 288, 327, 328, 344, 372, 415, 444, 713, 753, 760, 764, 772, 780, 820, 827]}}, "density_of_states": {"bin_width_cm-1": 50, "percent_of_modes": [6, 12, 10, 12, 9, 9, 8, 6, 4, 0, 0, 0, 0, 0, 3, 14, 5], "percent_imaginary": 0.8}, "mean_frequency_cm-1": null, "zero_point_energy_meV_per_atom": null, "vibrational_entropy_J_per_K_mol_atoms": null, "isochoric_heat_capacity_J_per_K_mol_atoms": null}, "ground_state": {"method": "r²SCAN+U", "program": "our DFT code", "energy_above_hull_meV_per_atom": 159, "magnetic_order": "antiferromagnetic"}, "notes_on_the_results": {"notes": ["Those differ slightly, which adds to the error of any difference between the runs, and can by itself fail a check.", "There are imaginary modes at 4 of the 8 wavevectors that were calculated. The lowest calculated mode is 42i cm⁻¹ at q = (0, 0, 1/2). It has 44% of its kinetic energy on Te, 29% on O and 27% on Ba, and moves the atoms mostly along b. O moves furthest. So the crystal would distort at 0 K, unless zero-point motion prevents it. Heat can make such a structure stable, which harmonic phonons can't show.", "The sums over the modes don't count as values, since they need every mode to be real. With every imaginary mode, which is 0.8% of all, taken as a real one of the same size, the sums over the zone give a mean frequency of 330 cm⁻¹, a zero-point energy of 61.4 meV per atom, and at 298 K an entropy of 25.9 and a heat capacity of 19.5 J/(K·mol of atoms). The lowest gap in the spectrum runs from 444 to 713 cm⁻¹.", "The forces are those of its calculated antiferromagnetic order at 0 K."]}, "run_times": {"this_property": ["Our DFT code, r²SCAN+U single point, 177 runs (spin-polarised): from 21 s (24 atoms, 72 k-points) to 15 min (48 atoms, 36 k-points) on 16 vCPUs, summing to 11 h.", "Our DFT code, r²SCAN+U single point (48 atoms, 36 k-points, spin-polarised): 18 min on 16 vCPUs (Intel Xeon).", "Our DFT code, PBEsol+U single point, 3 runs (24 atoms, spin-polarised): from 21 s (36 k-points) to 42 s (112 k-points) on 16 vCPUs (Intel Xeon), summing to 85 s.", "Our DFT code, PBEsol+U single point, 2 runs (24 atoms, 16 k-points, spin-polarised, light settings): 12 to 15 s each on 4 vCPUs (Intel Xeon).", "Our DFT code, PBEsol+U search for the lowest filling of the orbitals, 2 runs (24 atoms, 12 k-points, spin-polarised, light settings): 15 s to 1.9 min each on 4 vCPUs (Intel Xeon).", "Our DFT code, PBEsol+U relaxation (24 atoms, 36 k-points, spin-polarised, 6 steps): 11 s on 16 vCPUs (AMD EPYC).", "Our DFT code, PBEsol+U single point with band energies, 2 runs (24 atoms, 112 k-points, spin-polarised): 14 s (bands at 29 k-points) and 61 s (bands at 113 k-points) on 16 vCPUs.", "Our DFT code, PBEsol+U DFPT permittivity and Born charges with their ground state (24 atoms, 72 k-points, further k-points of its own for the field's response, spin-polarised): 2.9 min on 16 vCPUs (AMD EPYC).", "phonopy, phonon spectrum and thermal properties from given force constants (12 atoms): 14 s on 4 vCPUs (Intel Xeon).", "phonopy, phonon density of states from given force constants (12 atoms): 6 s on 4 vCPUs (Intel Xeon).", "phonopy, phonon dispersion from given force constants (12 atoms): 2 s on 4 vCPUs (Intel Xeon).", "Together these used 189 vCPU-hours."]}}